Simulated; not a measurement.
{"material": "amorphous SiO₂/largely crystalline HfO₂ with an oxide layer of 50% Be and 50% Ra", "family": "dipole layers between amorphous silica and largely crystalline hafnia", "design": {"dopant": "Ra", "codopant": "Be", "share": 50}, "added_cations_1e14_per_cm2": {"Be": 3.63, "Ra": 3.63}, "method": "Learned potentials made this structure. NEP89 quenched the two films, and PET-MAD relaxed them, and then, with every mass set to 25 u, melted the middle of the stack at 5000 K, held it at 3200 K for 4.5 ps, cooled it to 1400 K in 9 ps and then to 100 K, and relaxed it. r²SCAN at 500 eV (PAW, Γ point, dipole correction) then relaxed it for up to 12 steps, towards 0.12 eV/Å. Atoms tagged 0 stayed where the potentials put them, and those tagged 2 moved as one body. The undoped stacks' and crystalline oxides' values were calculated beforehand in the DFT code, with the same PAW files. A threshold shift is the vacuum step of a blank, which is the same stack with a layer of HfO₂, less this stack's.", "check_against_measurements": "This method missed its check: for six elements, differences between mean shifts were 0.32 V off, where 0.25 was allowed and predicting no change gives 0.44. That supports a large change's direction, and not its size. The other quantities are unchecked. No measured shift was compared for Be. No measured shift was compared for Ra.", "limits": "There is no silicon channel, gate metal or fixed charge, and the layer was put at the interface by hand. The potentials have no explicit long-range electrostatics. PET-MAD's energies favour large dipoles more than r²SCAN's do, so it probably exaggerates differences between layers. The slab's free faces can set its gap. The melt's height is fixed by an assumed volume for each oxide, which the added thickness mostly repeats.", "note": "This is one small glass. Its step scatters from glass to glass by 0.6 to 1.2 V, depending on the layer, so only the mean of many is a prediction. A state's shares are as the DFT code divides it among the atoms, and another division would give other shares.", "zero_of_the_shifts": "The blank only adds HfO₂ to HfO₂, which should shift nothing, yet its vacuum step lies 0.26 ± 0.05 V from that of the stack with no layer, for an unknown cause. So the zero of these shifts is unsure by about that much, and those from the blank were mostly more negative than the measured ones.", "threshold_shift_of_all_cells_V": {"mean": -0.628, "standard_error": 0.077, "cells": 128, "mean_from_the_stack_with_no_layer": -0.363}, "r2SCAN": {"vacuum_step_hafnia_less_silica_eV": -1.36, "slab_gap_eV": 4.077, "highest_filled_state_shares": {"O": 0.9, "Si": 0.01, "Hf": 0.01, "Ra": 0.03, "Be": 0.05}, "lowest_empty_state_shares": {"O": 0.4, "Si": 0.0, "Hf": 0.6, "Ra": 0.0, "Be": 0.0}, "threshold_shift_V": -0.501, "largest_force_left_eV_per_angstrom": 0.104, "dopants": {"Be": {"effective_coordination_number": 3.21, "oxygen_bond_angstrom": 1.573, "share_of_its_oxygens_on_Si": 0.58, "share_of_its_oxygens_on_Hf": 0.42}, "Ra": {"effective_coordination_number": 6.32, "oxygen_bond_angstrom": 2.829, "share_of_its_oxygens_on_Si": 0.38, "share_of_its_oxygens_on_Hf": 0.57}}, "Si_O_Si_bridges": 44, "oxygens_on_one_Si": 8, "O_O_bonds": 0}, "structure_from_the_learned_potentials": {"cell_angstrom": [10.5, 10.5, 28.0], "elements": "O O O O Si O Si O O O O O Si O O Si Si Si O Si Si O O O Si O Si O O Si O O O Si O O O O O Si Si O O Si O O O O O Si Si O O O O O O Si Si O Si O O O Si Si O O Si O O Si O Hf Hf O O O O O O O O O O O O Hf O O Hf Hf O O O Hf Hf O O Hf O Hf Hf O Hf Hf Hf Hf O O Hf O Hf O O O O O O O O O O Hf O O O O Hf Hf Hf Hf O O O O Hf O Hf O O Hf O O Ra O Ra O Be O O O Be Ra Ra O Be O O Be", "tags": "0100111100100001010001101111000100100000111011001000101111110001101011012121122222111221122212221112111211211122221211112111212221121222222121111111111111111111", "positions_angstrom": [[7.958, 3.794, 7.385], [6.266, 8.526, 9.673], [5.118, 6.359, 5.085], [9.864, 5.05, 5.834], [2.898, 9.694, 9.283], [0.78, 2.831, 9.516], [3.382, 3.615, 10.906], [5.058, 2.101, 13.6], [9.252, 0.925, 7.537], [0.346, 1.408, 5.404], [9.377, 2.87, 12.175], [6.62, 9.999, 7.399], [1.799, 3.466, 8.348], [5.679, 4.941, 7.174], [5.818, 0.955, 5.226], [7.121, 7.592, 10.639], [1.825, 1.175, 6.081], [7.373, 10.329, 11.429], [1.164, 7.209, 6.292], [4.845, 2.131, 5.777], [5.746, 4.946, 5.541], [6.42, 4.038, 9.459], [6.651, 2.376, 11.571], [1.703, 10.051, 6.087], [0.904, 1.335, 10.132], [1.871, 6.789, 12.078], [7.838, 3.05, 12.495], [5.797, 0.1, 11.858], [5.318, 7.782, 7.415], [0.31, 5.913, 6.866], [3.46, 8.271, 5.74], [3.12, 3.775, 9.273], [8.858, 8.914, 8.566], [5.643, 9.071, 8.348], [2.835, 8.771, 10.606], [2.117, 8.838, 8.165], [7.311, 4.863, 5.076], [4.976, 3.59, 5.025], [1.847, 2.175, 7.369], [2.095, 8.552, 6.567], [9.593, 7.575, 9.165], [1.117, 9.287, 12.476], [0.954, 1.294, 11.775], [9.296, 1.217, 5.907], [6.124, 6.412, 11.036], [7.663, 2.76, 14.075], [4.357, 10.012, 8.666], [9.771, 6.56, 7.892], [2.982, 3.496, 14.882], [6.4, 3.652, 7.858], [5.002, 7.804, 5.815], [8.697, 2.614, 5.331], [8.442, 6.867, 10.077], [8.28, 0.032, 5.358], [10.188, 0.344, 9.805], [7.55, 8.683, 11.775], [4.688, 4.489, 11.395], [8.924, 0.022, 8.86], [5.272, 1.642, 12.066], [0.338, 7.888, 10.183], [6.719, 10.214, 5.762], [3.318, 1.574, 5.503], [5.481, 2.404, 7.287], [3.96, 2.085, 11.208], [1.314, 0.298, 13.09], [8.514, 4.124, 5.889], [2.237, 0.621, 9.575], [6.064, 8.851, 5.137], [6.2, 4.779, 10.89], [7.659, 0.289, 9.873], [1.253, 4.799, 7.598], [1.509, 8.154, 11.34], [6.099, 2.25, 21.151], [8.92, 9.17, 18.893], [7.564, 2.247, 22.544], [10.05, 9.292, 17.212], [9.59, 3.966, 19.186], [0.846, 5.75, 21.155], [0.846, 9.254, 21.151], [0.848, 2.253, 21.161], [8.822, 9.263, 20.954], [3.61, 7.504, 22.91], [7.692, 0.126, 18.217], [2.665, 0.586, 13.905], [10.272, 7.738, 14.957], [6.416, 3.995, 22.973], [3.573, 9.264, 20.955], [0.888, 0.387, 17.59], [5.947, 1.09, 15.652], [3.608, 4.002, 22.921], [4.986, 7.498, 21.445], [7.568, 5.747, 22.543], [7.232, 5.408, 17.701], [1.171, 7.502, 22.963], [8.824, 2.251, 20.962], [4.98, 0.5, 21.443], [5.783, 4.035, 17.422], [5.045, 9.266, 17.434], [6.625, 7.538, 15.632], [10.23, 0.503, 21.446], [4.476, 2.293, 17.29], [5.993, 7.359, 17.442], [3.42, 9.154, 18.743], [6.421, 7.498, 22.969], [3.316, 5.696, 18.884], [5.89, 0.696, 17.625], [7.568, 9.251, 22.54], [3.204, 2.318, 18.858], [10.043, 0.478, 19.341], [2.128, 1.654, 16.685], [2.318, 5.75, 22.54], [6.095, 9.249, 21.155], [2.317, 2.251, 22.549], [8.856, 4.002, 22.917], [2.213, 4.034, 18.576], [1.164, 0.5, 22.972], [2.217, 0.5, 19.093], [5.823, 3.866, 15.48], [2.223, 7.3, 18.48], [7.001, 2.542, 18.092], [8.855, 0.499, 22.918], [10.059, 7.507, 19.362], [4.725, 3.988, 19.299], [8.943, 5.867, 18.726], [6.413, 0.5, 22.969], [0.416, 5.429, 13.603], [3.606, 0.503, 22.917], [1.168, 4.004, 22.975], [10.233, 7.503, 21.442], [8.83, 2.122, 18.758], [0.867, 7.618, 16.764], [10.232, 3.999, 21.449], [7.607, 7.71, 18.578], [8.823, 5.753, 20.958], [8.86, 7.504, 22.911], [3.576, 5.748, 20.957], [2.317, 9.254, 22.539], [3.573, 2.255, 20.963], [4.98, 3.996, 21.448], [10.132, 6.003, 17.16], [6.097, 5.746, 21.158], [3.677, 1.779, 15.223], [4.689, 7.481, 19.301], [9.867, 1.77, 17.117], [8.392, 10.067, 14.945], [7.36, 4.599, 12.066], [4.084, 5.646, 14.151], [4.726, 0.56, 19.298], [1.34, 5.329, 12.351], [1.994, 6.671, 15.416], [4.58, 5.794, 17.247], [2.137, 9.337, 17.096], [6.264, 2.5, 14.721], [8.276, 5.999, 14.349], [0.561, 3.624, 15.614], [2.188, 4.15, 11.821], [9.768, 1.43, 12.556], [8.489, 0.44, 12.406], [0.022, 0.831, 13.932], [0.823, 6.745, 14.343]]}, "structure_after_r2SCAN": {"cell_angstrom": [10.5, 10.5, 28.0], "elements": "O O O O Si O Si O O O O O Si O O Si Si Si O Si Si O O O Si O Si O O Si O O O Si O O O O O Si Si O O Si O O O O O Si Si O O O O O O Si Si O Si O O O Si Si O O Si O O Si O Hf Hf O O O O O O O O O O O O Hf O O Hf Hf O O O Hf Hf O O Hf O Hf Hf O Hf Hf Hf Hf O O Hf O Hf O O O O O O O O O O Hf O O O O Hf Hf Hf Hf O O O O Hf O Hf O O Hf O O Ra O Ra O Be O O O Be Ra Ra O Be O O Be", "tags": "0100111100100001010001101111000100100000111011001000101111110001101011012121122222111221122212221112111211211122221211112111212221121222222121111111111111111111", "positions_angstrom": [[7.958, 3.794, 7.385], [6.275, 8.492, 9.648], [5.118, 6.359, 5.085], [9.864, 5.05, 5.834], [2.892, 9.682, 9.287], [0.795, 2.826, 9.515], [3.323, 3.609, 10.846], [4.878, 1.787, 13.468], [9.252, 0.925, 7.537], [0.346, 1.408, 5.404], [9.203, 2.619, 12.092], [6.62, 9.999, 7.399], [1.799, 3.466, 8.348], [5.679, 4.941, 7.174], [5.818, 0.955, 5.226], [7.075, 7.509, 10.61], [1.825, 1.175, 6.081], [7.18, 10.21, 11.336], [1.164, 7.209, 6.292], [4.845, 2.131, 5.777], [5.746, 4.946, 5.541], [6.389, 3.979, 9.446], [6.476, 2.3, 11.498], [1.703, 10.051, 6.087], [0.911, 1.332, 10.153], [1.776, 6.733, 12.052], [7.681, 2.94, 12.408], [5.574, -0.019, 11.573], [5.318, 7.782, 7.415], [0.31, 5.913, 6.866], [3.46, 8.271, 5.74], [3.136, 3.814, 9.212], [8.858, 8.914, 8.566], [5.643, 9.071, 8.348], [2.801, 8.755, 10.611], [2.117, 8.838, 8.165], [7.311, 4.863, 5.076], [4.976, 3.59, 5.025], [1.847, 2.175, 7.369], [2.095, 8.552, 6.567], [9.566, 7.562, 9.152], [0.963, 9.223, 12.386], [1.136, 1.28, 11.749], [9.296, 1.217, 5.907], [6.051, 6.339, 10.937], [7.441, 2.725, 13.995], [4.357, 10.012, 8.666], [9.771, 6.56, 7.892], [2.648, 3.352, 14.66], [6.4, 3.652, 7.858], [5.002, 7.804, 5.815], [8.697, 2.614, 5.331], [8.412, 6.837, 10.039], [8.28, 0.032, 5.358], [10.134, 0.39, 9.869], [7.423, 8.596, 11.766], [4.64, 4.422, 11.395], [8.921, 0.024, 8.872], [5.105, 1.513, 11.905], [0.324, 7.851, 10.125], [6.719, 10.214, 5.762], [3.318, 1.574, 5.503], [5.481, 2.404, 7.287], [3.833, 2.055, 11.067], [1.165, 0.224, 13.009], [8.514, 4.124, 5.889], [2.177, 0.592, 9.476], [6.064, 8.851, 5.137], [6.139, 4.714, 10.863], [7.62, 0.248, 9.845], [1.253, 4.799, 7.598], [1.457, 8.103, 11.305], [5.641, 1.885, 20.923], [8.547, 8.824, 18.664], [7.106, 1.883, 22.316], [9.679, 8.974, 17.008], [9.188, 3.622, 18.989], [0.388, 5.386, 20.926], [0.388, 8.89, 20.923], [0.391, 1.889, 20.933], [8.364, 8.899, 20.725], [3.152, 7.139, 22.682], [7.312, -0.208, 18.077], [2.447, 0.402, 13.946], [9.918, 7.482, 14.768], [5.958, 3.631, 22.745], [3.115, 8.9, 20.727], [0.522, 0.103, 17.354], [5.896, 0.779, 15.509], [3.15, 3.637, 22.693], [4.528, 7.134, 21.216], [7.111, 5.382, 22.315], [6.867, 5.06, 17.426], [0.713, 7.138, 22.735], [8.366, 1.886, 20.734], [4.522, 0.136, 21.215], [5.404, 3.693, 17.273], [4.654, 8.929, 17.217], [6.067, 7.155, 15.404], [9.772, 0.138, 21.218], [4.152, 1.918, 17.102], [5.556, 7.022, 17.246], [3.023, 8.852, 18.516], [5.964, 7.133, 22.741], [2.891, 5.351, 18.656], [5.549, 0.344, 17.407], [7.111, 8.887, 22.312], [2.777, 1.962, 18.593], [9.661, 0.132, 19.119], [1.802, 1.451, 16.619], [1.86, 5.386, 22.312], [5.638, 8.885, 20.926], [1.859, 1.887, 22.32], [8.398, 3.637, 22.689], [1.798, 3.706, 18.398], [0.707, 0.136, 22.744], [1.784, 0.153, 18.91], [5.35, 3.402, 15.348], [1.819, 6.973, 18.267], [6.609, 2.215, 17.968], [8.398, 0.135, 22.69], [9.652, 7.139, 19.139], [4.298, 3.636, 19.084], [8.559, 5.507, 18.481], [5.955, 0.136, 22.741], [0.103, 5.271, 13.313], [3.149, 0.138, 22.689], [0.71, 3.64, 22.747], [9.776, 7.138, 21.213], [8.451, 1.769, 18.524], [0.492, 7.308, 16.561], [9.774, 3.635, 21.221], [7.242, 7.375, 18.27], [8.365, 5.388, 20.729], [8.403, 7.14, 22.682], [3.118, 5.383, 20.729], [1.86, 8.89, 22.31], [3.116, 1.89, 20.734], [4.523, 3.632, 21.22], [9.704, 5.672, 16.895], [5.639, 5.381, 20.93], [3.471, 1.747, 15.058], [4.275, 7.141, 19.09], [9.481, 1.446, 16.889], [8.097, 9.582, 14.788], [7.316, 4.511, 11.993], [3.816, 5.611, 14.023], [4.298, 0.188, 19.075], [1.166, 5.264, 12.213], [1.618, 6.4, 15.237], [4.188, 5.432, 17.057], [1.761, 9.04, 16.874], [6.08, 2.174, 14.601], [7.97, 5.602, 14.533], [0.203, 3.322, 15.292], [2.113, 4.153, 11.709], [9.379, 1.216, 12.652], [8.121, 0.346, 12.46], [-0.199, 0.663, 13.795], [0.467, 6.512, 14.135]]}, "run_times": ["melt and quench of 2 cells with the learned potential PET-MAD, 64 runs (160 atoms): 2,158 to 6,108 s each on 4 vCPUs (AMD EPYC, Intel Xeon).", "r²SCAN relaxation, 128 runs (160 atoms): 242 to 1,417 s each on 16 vCPUs (AMD EPYC, Intel Xeon).", "HSE06 single point, 4 runs (160 atoms): 644 to 973 s each on 16 vCPUs (AMD EPYC, Intel Xeon)."]}